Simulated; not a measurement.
{"formula": "NaPb2GaBr6", "space_group": "R3", "property": "relaxed structure and formation energy", "method": {"name": "r²SCAN+rVV10", "program": "dft"}, "notes": ["A learned potential took the relaxation's first steps, and DFT finished it. No distortion of lower symmetry was looked for, except any that an order of spins or orbitals brings, so the crystal may be unstable against one.", "The values with spin–orbit coupling rest on a further run, with no atom moved. All the others leave it out. In our tests on four compounds of Pb, formation energies lay 0.12 eV per atom below measured enthalpies on average without the coupling, and 0.03 below with it.", "The hull is built from a list of measured and predicted phases of these elements, in the same method. Most of those were relaxed by a learned potential and then loosely by DFT, which in a few left the potential's cell as it was.", "Without spin–orbit coupling, which lowers free atoms of Tl, Pb, Bi and Po, the cohesive energy is too high.", "A label such as Pb1 counts that element's sites, in the structure's order.", "The formation energy is relative to bcc Na, fcc Pb, α-Ga and solid Br₂.", "Our list of phases has no other structure of this formula, so none was compared.", "Without spin–orbit coupling, the gap in r²SCAN+rVV10 of a halide of Tl or Pb is typically about 10% too narrow.", "With spin–orbit coupling a gap in r²SCAN+rVV10 is usually too narrow, so it needn't be nearer the real one than the gap without."], "values": {"formation_energy_eV_per_atom": -1.046, "energy_above_hull_meV_per_atom": 82, "cohesive_energy_eV_per_atom": 2.97, "band_gap_eV": 2.77, "gap_is_direct": false, "least_direct_gap_eV": 3.0, "density_g_per_cm3": 4.83, "volume_Å3_per_atom": 33.9, "magnetic_order": "none", "formation_energy_with_spin_orbit_eV_per_atom": -0.988, "band_gap_with_spin_orbit_eV": 1.8, "least_direct_gap_with_spin_orbit_eV": 1.99, "dimensions_of_bonding": 3, "is_polar": true, "nearest_neighbours_Å": {"Na–Br": 2.91, "Pb–Br": 3.0, "Ga–Br": 3.03}, "neighbours": {"Na": "6 Br (3 at 2.91 and 3 at 3.00 Å) [NaBr₆ octahedron, angles 82 to 98°]", "Pb1": "6 Br (3 at 3.01 and 3 at 3.05 Å) [PbBr₆ octahedron, angles 81 to 99°]", "Pb2": "6 Br (3 at 3.00 and 3 at 3.04 Å) [PbBr₆ octahedron, angles 84 to 98°]", "Ga": "6 Br (3 at 3.03 and 3 at 3.18 Å) [GaBr₆ octahedron, angles 81 to 101°]", "Br1": "1 Na at 2.91 Å, 2 Pb at 3.01 and 3.04 Å and 1 Ga at 3.18 Å", "Br2": "1 Na at 3.00 Å, 2 Pb at 3.00 and 3.05 Å and 1 Ga at 3.03 Å"}, "shortest_distances_of_other_pairs_Å": {"Na–Pb": 3.98, "Pb–Ga": 3.99}, "lowest_mixture_of_other_formulas": [{"formula": "PbBr2", "space_group": "Pnma", "share_of_atoms": 0.6, "formation_energy_eV_per_atom": -1.055, "structure_is_from": "the Materials Project"}, {"formula": "NaGaBr3", "space_group": "P2_1/m", "share_of_atoms": 0.25, "formation_energy_eV_per_atom": -1.26, "structure_is_by_analogy": true}, {"formula": "NaBr", "space_group": "Fm-3m", "share_of_atoms": 0.1, "formation_energy_eV_per_atom": -1.8, "structure_is_from": "the Materials Project"}, {"formula": "Ga", "share_of_atoms": 0.05}], "energy_above_that_mixture_meV_per_atom": 82}, "structure": {"cell": {"a": 7.566, "c": 20.517}, "sites": [["Na", "3a", 0, 0, 0], ["Pb", "3a", 0, 0, 0.1941], ["Pb", "3a", 0, 0, 0.6896], ["Ga", "3a", 0, 0, 0.4954], ["Br", "9b", 0.0097, 0.3199, 0.5977], ["Br", "9b", 0.037, 0.6747, 0.762]], "relaxed_in": "r²SCAN+rVV10", "before_relaxation": {"source": "a calculated one from the Alexandria database", "space_group": "R3", "cell": {"a": 7.736, "c": 20.793}, "sites": [["Na", "3a", 0, 0, 0], ["Pb", "3a", 0, 0, 0.1958], ["Pb", "3a", 0, 0, 0.6935], ["Ga", "3a", 0, 0, 0.4976], ["Br", "9b", 0.0025, 0.3096, 0.6007], ["Br", "9b", 0.0425, 0.679, 0.7653]]}}, "notes_on_the_results": {"notes": ["Through its 6 Br, Na shares a face with 1 Pb, edges with 3 Pb, and corners with 3 Pb and 6 Ga. Through its 6 Br, Pb1 shares a face with 1 Na, edges with 3 Ga, and corners with 3 Na and 6 Pb (Pb–Br–Pb 130 to 136°). Through its 6 Br, Pb2 shares a face with 1 Ga, edges with 3 Na, and corners with 6 Pb (Pb–Br–Pb 130 to 136°) and 3 Ga. Through its 6 Br, Ga shares a face with 1 Pb, edges with 3 Pb, and corners with 6 Na and 3 Pb.", "No moments survive from a start with parallel spins.", "The band gap is indirect, from the zone-boundary point k = (0, 0, 1.5) to the zone-boundary point k = (0, 0.5, 1). The least direct gap lies at a point near k = (0.1, 0, 0.42). Here k is in the reciprocal axes of the conventional cell."], "on_the_method": {"known_error": "On compounds with a large volume per atom in our tests, it missed measured formation enthalpies by 0.06 eV per atom and volumes by 1.7% on average. Its competing phases and elements may have used any of our builds. Put on one zero, their energies agreed within 0.13 meV per atom in nine of ten, but about one magnetic run in fifty ended in another state."}}, "run_times": {"relaxation_and_ground_state": ["The learned potential PET-MAD, first guess at the structure, which DFT may not use (10 atoms): 13 s on 4 vCPUs (AMD EPYC).", "r²SCAN+rVV10 single point, 2 runs (10 atoms): 13 s (25 k-points) and 22 s (3×3×3 k-mesh, spin-polarised) on 4 vCPUs (Intel Xeon).", "r²SCAN+rVV10 relaxation (10 atoms, 3×3×3 k-mesh, 9 steps): 49 s on 4 vCPUs (Intel Xeon).", "r²SCAN+rVV10 relaxation (10 atoms, 5×5×5 k-mesh, 2 steps): 4 s on 16 vCPUs (AMD EPYC).", "r²SCAN+rVV10 single point with band energies, 2 runs (10 atoms, 3×3×3 k-mesh): 8 s (bands at 52 k-points) and 9 s (bands at 42 k-points) on 16 vCPUs.", "r²SCAN+rVV10 single point with band energies (10 atoms, 3×3×3 k-mesh, bands at 30 k-points): 33 s on 4 vCPUs (Intel Xeon).", "r²SCAN+rVV10+SOC single point with band energies, 2 runs (10 atoms, 25 k-points): 6 s (with a search for the band edges over many further k-points) and 12 s (bands at 11 k-points) on 16 vCPUs.", "Together these used 19 vCPU-minutes."]}}